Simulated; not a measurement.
{"formula": "MgSnSb2", "space_group": "I-42d", "property": "electric field gradients and quadrupole couplings", "method": {"name": "r²SCAN+rVV10", "program": "dft", "known_error": "In our tests on 74 crystals, 83 quadrupole couplings of various elements lay typically 10% from the measured ones, and within 25% four times in five, though small ones can be far off."}, "notes": ["The gradients are for atoms at rest. Vzz is the tensor's principal value of largest size. A coupling is the size of eQVzz/h, for the isotope's tabulated quadrupole moment Q (Stone, IAEA, INDC(NDS)-0833, 2021).", "Spin–orbit coupling is left out, which can move the gradients at and beside Sn and Sb. In our tests it moved some heavy elements' by next to nothing, and Bi's in Bi₂Se₃ by over half.", "The remaining notes are on the crystal's structure and ground state.", "Without spin–orbit coupling, a narrow gap in r²SCAN+rVV10 of a compound of Sb, Te, Hg or Tl can be too wide as well as too narrow.", "With spin–orbit coupling a gap in r²SCAN+rVV10 is usually too narrow, so it needn't be nearer the real one than the gap without."], "structure": {"cell": {"a": 6.538, "c": 12.846}, "sites": [["Mg", "4a", 0, 0, 0], ["Sn", "4b", 0, 0, 0.5], ["Sb", "8d", 0.249, 0.25, 0.125]], "relaxed_in": "r²SCAN+rVV10", "starting_structure": "a calculated one, made by putting other elements into a structure from the Materials Project or the Crystallography Open Database and relaxing it with the learned potential PET-OMat"}, "values": {"sites": {"Mg": {"Vzz_1e21_V_per_m2": 0.23, "asymmetry": 0.0, "isotope": "25Mg", "quadrupole_coupling_size_MHz": 1.08, "highest_NQR_line_MHz": 0.325}, "Sn": {"Vzz_1e21_V_per_m2": 0.56, "asymmetry": 0.0}, "Sb": {"Vzz_1e21_V_per_m2": -33.4, "asymmetry": 0.66, "Vzz_axis": "at 35° to its shortest bond (to Mg)", "isotope": "121Sb", "quadrupole_coupling_size_MHz": 438, "highest_NQR_line_MHz": 123}}}, "ground_state": {"method": "r²SCAN+rVV10", "program": "dft", "energy_above_hull_meV_per_atom": 23, "magnetic_order": "none"}, "notes_on_the_results": {"notes": ["By Löwdin's projections, Sb's p orbital along the axis of Vzz holds 1.66 electrons, and the two across it 1.16 each on average. These counts move charge from anions to cations, so they compare only between sites with like neighbours, and to about 0.03 electron. They can explain a change of tens of percent in a gradient, but no smaller one."]}, "run_times": {"this_property": ["r²SCAN+rVV10 single point with electric field gradients (8 atoms, 147 k-points): 26 s on 4 vCPUs (AMD EPYC).", "r²SCAN+rVV10 single point (8 atoms, 147 k-points): 17 s on 4 vCPUs (AMD EPYC).", "Together these used 2.9 vCPU-minutes."]}}